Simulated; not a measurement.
{"formula": "Sc2TlP", "space_group": "R-3m", "property": "relaxed structure and formation energy", "method": {"name": "r²SCAN", "program": "our DFT code", "known_error": "On compounds other than oxides and halides in our tests, it missed measured formation enthalpies by 0.06 eV per atom and volumes by 1.6% on average. Its competing phases and elements may have used any of our builds. Put on one zero, their energies agreed within 0.13 meV per atom in nine of ten, but about one magnetic run in fifty ended in another state."}, "notes": ["A learned potential took the relaxation's first steps, and DFT finished it. No distortion of lower symmetry was looked for, except any that an order of spins or orbitals brings, so the crystal may be unstable against one.", "The values with spin–orbit coupling rest on a further run, with no atom moved. All the others leave it out. In our tests on six compounds, our DFT code and VASP differed by 0.01 eV per atom on average in the coupling's effect on the formation energy.", "The hull is built from a list of measured and predicted phases of these elements, in the same method. Most of those were relaxed by a learned potential and then loosely by DFT, which in a few left the potential's cell as it was.", "In our tests the cohesive energies of 22 transition metals missed by 0.4 eV per atom on average, and a compound carries its elements' errors in proportion.", "Without spin–orbit coupling, which lowers free atoms of Tl, Pb, Bi and Po, the cohesive energy is too high.", "The states at the Fermi level are averaged over about 0.1 eV.", "The formation energy is relative to hcp Sc (ferromagnetic in r²SCAN, unlike the real metal; the moments lower that metal by about 40 meV per Sc atom), hcp Tl and black P (measured enthalpies usually start from red P or else from white P, which lies higher).", "Our list of phases has no other structure of this formula, so none was compared."], "values": {"formation_energy_eV_per_atom": -1.032, "energy_above_hull_meV_per_atom": 0, "cohesive_energy_eV_per_atom": 4.41, "band_gap_eV": 0.0, "states_at_fermi_level_per_eV_per_atom": 0.53, "unenhanced_sommerfeld_coefficient_mJ_per_K2_per_mol_of_atoms": 1.24, "density_g_per_cm3": 6.13, "volume_Å3_per_atom": 22.01, "magnetic_order": "none", "formation_energy_with_spin_orbit_eV_per_atom": -1.059, "band_gap_with_spin_orbit_eV": 0.0, "states_at_fermi_level_with_spin_orbit_per_eV_per_atom": 0.56, "dimensions_of_bonding": 3, "is_polar": false, "nearest_neighbours_Å": {"Sc–P": 2.58, "Sc–Tl": 3.12}, "neighbours": {"Sc": "3 P at 2.58 Å, 3 Tl at 3.12 Å and 9 Sc (3 at 3.64 and 6 at 3.67 Å)", "Tl": "6 Sc at 3.12 Å and 6 Tl at 3.67 Å [distorted cuboctahedron]", "P": "6 Sc at 2.58 Å [PSc₆ octahedron]"}, "lowest_mixture_of_other_formulas": [{"formula": "ScP", "space_group": "Fm-3m", "share_of_atoms": 0.5, "formation_energy_eV_per_atom": -1.693, "structure_is_from": "the Materials Project"}, {"formula": "ScTl", "space_group": "P4/mmm", "share_of_atoms": 0.5, "formation_energy_eV_per_atom": -0.354, "structure_is_by_analogy": true}], "energy_above_that_mixture_meV_per_atom": -8}, "structure": {"cell": {"a": 3.669, "c": 22.663}, "sites": [["Sc", "6c", 0, 0, 0.232], ["Tl", "3a", 0, 0, 0], ["P", "3b", 0, 0, 0.5]], "relaxed_in": "r²SCAN", "before_relaxation": {"source": "a calculated one from the Alexandria database", "space_group": "R-3m", "cell": {"a": 3.668, "c": 22.842}, "sites": [["Sc", "6c", 0, 0, 0.2314], ["Tl", "3a", 0, 0, 0], ["P", "3b", 0, 0, 0.5]]}}, "notes_on_the_results": {"notes": ["Through its 3 P, Sc shares edges with 3 Sc, and corners with 9 Sc (Sc–P–Sc 90 to 180°). That count leaves out Tl.", "The relaxed crystal is itself among the listed phases, one from Alexandria.", "No lower state came from starting with parallel spins."]}, "run_times": {"relaxation_and_ground_state": ["The learned potential PET-MAD, first guess at the structure, which DFT may not use (4 atoms): 9 s on 4 vCPUs (AMD EPYC).", "Our DFT code, r²SCAN single point, 4 runs (4 atoms): from 3 s (100 k-points, spin-polarised) to 8 s (432 k-points, spin-polarised, light settings) on 4 vCPUs (AMD EPYC), summing to 18 s.", "Our DFT code, r²SCAN relaxation, 2 runs (4 atoms, 5 steps): 14 s (400 k-points) and 16 s (2,700 k-points) on 4 vCPUs.", "Our DFT code, r²SCAN single point with band energies (4 atoms, 578 k-points, bands at 267 k-points): 14 s on 4 vCPUs (Intel Xeon).", "Our DFT code, r²SCAN single point with density of states (4 atoms, 2,000 k-points): 18 s on 4 vCPUs (Intel Xeon).", "Our DFT code, r²SCAN+SOC single point with density of states (4 atoms, 2,000 k-points): 20 s on 16 vCPUs (Intel Xeon).", "Together these used 11 vCPU-minutes."]}}